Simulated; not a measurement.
{"formula": "BaS", "space_group": "Fm-3m", "property": "point defect", "of": {"defect": "Cl on S's site"}, "method": {"name": "r²SCAN+rVV10 supercell at one k-point, searched from several starting structures in PBEsol, corrected for its size, and set against HSE06's band edges", "program": "VASP 6.6.1, with our DFT code for the band edges and the permittivity, and pydefect 0.10.1 for the correction"}, "notes": ["Charges from +1 to −1 were calculated, in a supercell of 54 atoms whose images lie 13.6 Å apart. There, at one mean-value k-point, away from Γ, VASP relaxed nine defect structures with PBEsol, and then, with r²SCAN+rVV10, the best at each charge that the defect held. A relaxation stops, often at its first step in the second functional, once it is predicted to gain under 4 meV more in the first or 8 meV in the second, and that gain is counted. One that runs out of steps may have up to 50 meV left. The size correction (after Kumagai and Oba) uses a static permittivity of 12.7.", "The remaining notes are on the crystal's structure and ground state.", "The gap in r²SCAN+rVV10 is typically 20 to 30% too narrow, by our tests."], "caution": "Some of these results are doubtful; see the notes after them.", "values": {"host_band_gap_eV": 3.12, "stable_charges": [1, 0], "transition_levels": [{"charges": "+1/0", "above_valence_band_eV": 3.08, "below_conduction_band_eV": 0.04, "kind": "shallow donor"}], "formation_energy_with_fermi_level_at_valence_band_top_eV": {"+1": -2.85, "0": 0.24}, "formation_energy_with_fermi_level_in_mid_gap_eV": -1.29, "growth_for_these_energies": {"favours_the_defect": "most", "chemical_potentials_from_elements_at_0_K_eV": {"Cl": -4.31, "S": -4.43}, "in_equilibrium_with": ["solid Ba₆S₅Cl from Alexandria"]}}, "structure": {"cell": {"a": 6.392}, "sites": [["Ba", "4a", 0, 0, 0], ["S", "4b", 0.5, 0.5, 0.5]], "relaxed_in": "r²SCAN+rVV10", "starting_structure": "a measured one from the Crystallography Open Database"}, "ground_state": {"method": "r²SCAN+rVV10", "program": "our DFT code", "energy_above_hull_meV_per_atom": 0, "magnetic_order": "none"}, "notes_on_the_results": {"notes": ["Aligned by the mean electrostatic potential, HSE06's valence-band top lies 0.40 eV below r²SCAN+rVV10's, and its conduction-band bottom 0.31 eV above r²SCAN+rVV10's, whose gap is 2.41 eV with the supercell's settings. Unless it is said below, a deep level stays put while those edges move, so its depth changes by that edge's shift.", "The level (+1/0) is shallow: no deeper state of its electron was found by a search that began in PBEsol, and a hydrogen-like model with a calculated band mass of 0.42 free-electron masses binds it by roughly 0.035 eV.", "At a charge of +1, it has 6 Ba at 3.30 Å, where S had 6 Ba at 3.20 Å.", "At a charge of −1 the extra electrons spread widely from each of the search's usual starting structures that settled in PBEsol, whose conduction band lies too low. So three distorted starting structures were relaxed again at a k-point where that band lies 0.26 eV higher. None gave a settled structure with those electrons localised in the gap. A DX centre isn't ruled out.", "Cl₂ is taken as no richer than at 1000 K and 1 bar, and all else is at 0 K. With the Fermi level less than 2.85 eV above the valence-band top its energy is below zero, so it would form until it had pushed the Fermi level back.", "Only the nearest neighbours are listed, so longer bonds may be left out. HSE06 often makes so wide a gap too narrow, by a few tenths of an eV or, in the widest, by over 2 eV, so levels may lie further from one edge or both than is given, and one just inside the true gap may be missed. The edges' error also passes into the formation energies of charged states, and of those with a shallow or localised carrier."], "on_the_method": {"known_error": "Twenty donors' levels were 0.15 eV from measured ones on average, but the seven deeper than 0.1 eV were 0.4 off and the worst 1.4; formation energies were 0.5 eV off for Schottky and Frenkel pairs, nearly all in halides, and a like calculation of neutral oxygen vacancies was 0.8 eV off."}}, "run_times": {"this_property": ["Our DFT code, r²SCAN single point, 2 runs (2 atoms): 4 s (5×5×5 k-mesh) and 4 s (8×8×8 k-mesh) on 4 vCPUs (AMD EPYC).", "Our DFT code, r²SCAN single point with band energies, 3 runs (2 atoms, 5×5×5 k-mesh): from 3 s (bands at 6 k-points) to 5 s (bands at 47 k-points) on 4 vCPUs (AMD EPYC), summing to 12 s.", "Our DFT code, HSE06 single point with band energies (2 atoms, 5×5×5 k-mesh, bands at 2 k-points): 10 s on 16 vCPUs (Intel Xeon).", "Our DFT code, r²SCAN single point with band energies (2 atoms, 7×7×7 k-mesh, bands at 4 k-points): 4 s on 4 vCPUs (Intel Xeon).", "Our DFT code, r²SCAN DFPT Γ-point phonons, permittivity and Born charges with their ground state (2 atoms, 6×6×6 k-mesh, further k-points of its own for the field's response): 11 s on 4 vCPUs (Intel Xeon).", "pydefect, finite-size charge corrections, 8 runs: 2 s each on 4 vCPUs (AMD EPYC), summing to 16 s.", "Its runs, timed or not, include those on the perfect crystal, and any on an element, but not those behind its hull of competing phases."]}}